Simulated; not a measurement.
{"formula": "PbP2O6", "space_group": "P2_1/c", "property": "band gap", "method": {"name": "HSE06, without phonons or spin–orbit coupling, but for the values that name the coupling", "program": "dft", "known_error": "In our tests on 56 compounds of Tl, Pb or Bi, HSE06 without spin–orbit coupling missed the measured gap by 0.5 eV on average, and was usually too wide."}, "notes": ["HSE06's band edges were sought on its k-mesh, at points where the ground state's bands lie at or near their edges, and where its own levels pointed to a narrower gap. So a place that symmetry doesn't fix is usually taken from those bands, and is only rough.", "The change that spin–orbit coupling makes to the gap is from HSE06 made self-consistent with it.", "HSE06's band edges weren't searched for again with the coupling, so its gap with that may really be narrower.", "In our tests on 16 gaps under 4 eV, HSE06 with the coupling was 0.2 eV narrower than measured on average, and it can be 1 eV narrower in an ionic crystal.", "Coordinates of k are in the reciprocal axes of the conventional cell."], "caution": "The crystal's structure or ground state is in some doubt; see the notes after the results.", "structure": {"cell": {"a": 7.318, "b": 8.03, "c": 17.418, "beta": 91.26}, "sites": [["Pb", "4e", 0.019, 0.1456, 0.3242], ["Pb", "4e", 0.4748, 0.6208, 0.1033], ["P", "4e", 0.1376, 0.197, 0.5409], ["P", "4e", 0.2356, 0.0169, 0.1417], ["P", "4e", 0.2506, 0.7157, 0.9106], ["P", "4e", 0.3708, 0.5151, 0.3079], ["O", "4e", 0.0729, 0.7493, 0.9592], ["O", "4e", 0.0766, 0.0564, 0.1903], ["O", "4e", 0.1709, 0.058, 0.5971], ["O", "4e", 0.1891, 0.1712, 0.4596], ["O", "4e", 0.2142, 0.6035, 0.8434], ["O", "4e", 0.2502, 0.6573, 0.612], ["O", "4e", 0.2398, 0.1369, 0.0686], ["O", "4e", 0.2916, 0.5988, 0.3833], ["O", "4e", 0.2969, 0.5945, 0.2364], ["O", "4e", 0.3486, 0.168, 0.8181], ["O", "4e", 0.4023, 0.6643, 0.9646], ["O", "4e", 0.4176, 0.0687, 0.1879]], "relaxed_in": "r²SCAN", "starting_structure": "a measured one from the Crystallography Open Database"}, "values": {"band_gap_eV": 5.9, "gap_type": "direct", "valence_top_at": "near k = (0, 0.43, 0)", "conduction_bottom_at": "near k = (0, 0.43, 0)", "least_direct_gap_eV": 5.9, "band_gap_with_spin_orbit_eV": 5.47, "least_direct_gap_with_spin_orbit_eV": 5.47}, "ground_state": {"method": "r²SCAN", "program": "dft", "energy_above_hull_meV_per_atom": 0, "band_gap_eV": 5.04, "band_gap_with_spin_orbit_eV": 4.6, "magnetic_order": "none"}, "notes_on_the_results": {"notes": ["The valence bands are as high at the zone-boundary point k = (0, 0.5, 0.5), to within 0.01 eV.", "The remaining notes are on the crystal's structure and ground state.", "The ground state's band edges weren't searched for again with spin–orbit coupling, so its gap with that may be too wide."]}, "run_times": {"this_property": ["HSE06 single point with band energies, 2 runs (72 atoms): 63 s (4 k-points, bands at 2 k-points) and 86 s (9 k-points, bands at 8 k-points) on 32 vCPUs (Intel Xeon).", "HSE06+SOC single point with band energies (72 atoms, 4 k-points, bands at 2 k-points): 8.3 min on 32 vCPUs (Intel Xeon).", "Together these used 5.8 vCPU-hours."]}}